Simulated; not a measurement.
{"formula": "CsMoF5", "space_group": "C2/c", "property": "magnetic ground state among collinear orders", "method": {"name": "r²SCAN+U (U = 2.7 eV on Mo)", "program": "dft", "known_error": "On oxides and halides with a U in our tests, it told rightly whether a magnet has a net moment or is an antiferromagnet in 158 of 184, missed measured ordered moments by 0.3 μB on average, and gave an order to 10 of 11 that really have none. Its competing phases and elements may have used any of our builds. Put on one zero, their energies agreed within 0.13 meV per atom in nine of ten, but about one magnetic run in fifty ended in another state."}, "notes": ["The moments are spins alone, and a site's is that within a sphere whose radius is about 0.4 of its atom's shortest bond. That holds only a third to three quarters of a 4d or 5d ion's spin.", "The gap in r²SCAN+U may be too narrow, but a U on Mo or W can also open a gap in a crystal that is really a metal."], "caution": "Some of these results are doubtful; see the notes after them.", "structure": {"cell": {"a": 8.243, "b": 8.178, "c": 8.016, "beta": 92.55}, "sites": [["Cs", "4e", 0, 0.4619, 0.25], ["Mo", "4a", 0, 0, 0], ["F", "4e", 0, 0.0639, 0.25], ["F", "8f", -0.0545, 0.2232, 0.9457], ["F", "8f", 0.2276, -0.0524, 0.4965]], "relaxed_in": "r²SCAN+U (U = 2.7 eV on Mo)", "starting_structure": "a calculated one from the Alexandria database"}, "values": {"magnetic_order": "antiferromagnetic", "kind_of_order_is_decided_in_this_method": true, "net_moment_μB_per_formula_unit": 0.0, "site_moments_μB": {"Mo": [1.07, -1.07]}, "list_of_orders": [{"order": "spins opposed in all of the Mo–Mo pairs at 4.01 Å and all at 5.82 Å", "energy_meV_per_magnetic_atom": -10.5}, {"order": "the ground state's order (spins opposed in all of the Mo–Mo pairs at 4.01 Å and none at 5.82 Å)", "energy_meV_per_magnetic_atom": -10.5}, {"order": "spins opposed in half of the Mo–Mo pairs at 4.01 Å and none at 5.82 Å", "energy_meV_per_magnetic_atom": -5.1}, {"order": "spins opposed in half of the Mo–Mo pairs at 4.01 Å and half at 5.82 Å", "energy_meV_per_magnetic_atom": -5.1}, {"order": "parallel spins", "energy_meV_per_magnetic_atom": 0}]}, "ground_state": {"method": "r²SCAN+U", "program": "dft", "energy_above_hull_meV_per_atom": 0}, "notes_on_the_results": {"notes": ["By their coarse meshes of k-points, the list's energies can be several meV off.", "The crystal's relaxation moved far from the starting structure.", "Spins are opposed in all of the Mo–Mo pairs at 4.01 Å and in none at 5.81 Å. The spins form alternating (001) layers, 4.0 Å apart. The pairs that F bridges at over 140° are Mo–F–Mo at 4.01 Å (151°), all opposed.", "This is the lowest state found from 13 collinear starts. The list's distances and energies, per Mo, are from rougher runs with fewer k-points, on the structure relaxed from parallel spins. With the two compared states relaxed and with the full k-points, this state lies 11.4 meV per Mo below parallel spins. The list leaves out further states, from −5.1 up.", "The electrons with a U may settle in several states, and this is the lowest that a search found in this cell."]}}